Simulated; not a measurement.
{"formula": "WCo3", "space_group": "P-6m2", "property": "optical response and colour of a metal", "method": {"name": "r²SCAN", "program": "dft", "known_error": "In our tests on 21 metals, its reflectance near 633 nm missed the measured one by 4 percentage points in the median, but by 19 to 28 in copper, TiN and AuAl₂, and in an earlier test by 38 in VN."}, "notes": ["The spectrum is that of independent particles, without local fields or spin–orbit coupling. The free electrons' damping isn't calculated, but taken as 0.1 eV. The transitions between bands are smeared by 0.1 eV, and their lifetimes, which would smooth peaks and dips, are left out.", "A reflectance is a flat surface's at normal incidence, and the colour is that of its mirror reflection in daylight. They and ε are means over polarisations. The film is free-standing and has that mean ε, and the sunlight is AM1.5G. The sphere is far smaller than the wavelength, and a value for a range is a mean over photon energy.", "These are the figures of the magnetic order that is given, and can change much with that order. The plasma energy and colour can be far off if the moments are false.", "The lowest plasmon is taken as the first energy at which ε₁ rises through zero with an ε₂ under 2, or under 5 if that zero is sharp. The strongest peak of energy loss can lie far higher. Over 8 eV ε₁ often grazes zero, so the plasmon can be many eV wide, and another zero could have counted. Its energy hasn't been tested against measurement.", "The remaining notes are on the crystal's structure and ground state.", "r²SCAN can give a metal moments that are too large, or that the real one lacks, and can choose the wrong order."], "values": {"unscreened_plasma_energy_of_free_electrons_eV": 4.88, "least_unscreened_plasma_energy_over_polarisations_eV": 1.87, "polarisation_of_plasmon_and_onset": "across c", "lowest_plasmon_eV": 15.08, "interband_onset_eV": null, "reflectance_percent": {"450 nm": 62, "550 nm": 68, "633 nm": 70, "650 nm": 70}, "permittivity_at_633_nm": {"ε1": -15, "ε2": 38}, "interband_ε2": {"0.5 eV": 76, "0.75 eV": 65, "1 eV": 63, "1.25 eV": 65, "1.5 eV": 51, "2 eV": 36, "3 eV": 21, "5 eV": 7.5}, "plasmonic_quality_−ε1/ε2_at_633_nm": 0.39, "colour_CIELAB": {"L*": 86, "a*": -1, "b*": 4, "C*": 4}, "sunlight_absorbed_by_an_opaque_piece_percent": 31, "daylight_through_a_10_nm_film_percent": 12, "width_of_hyperbolic_range_eV": 0.0, "absorption_of_a_small_sphere_in_water_um2_per_um3": {"400 to 700 nm": 9.7, "700 to 1350 nm": 2.5}, "mean_interband_ε2_from_800_to_2500_nm": 64}, "structure": {"cell": {"a": 2.624, "c": 8.227}, "sites": [["W", "1a", 0, 0, 0], ["Co", "1b", 0, 0, 0.5], ["Co", "2h", "1/3", "2/3", 0.2674]], "relaxed_in": "r²SCAN", "starting_structure": "an ordered model of a disordered alloy, made by putting other elements into a structure from the Materials Project or the Crystallography Open Database and relaxing it with the learned potential PET-OMat"}, "ground_state": {"method": "r²SCAN", "program": "dft", "energy_above_hull_meV_per_atom": 305, "magnetic_order": "antiferromagnetic"}, "notes_on_the_results": {"notes": ["The free electrons' plasma energy is 4.88 eV (5.8 across c and 1.9 along c). The plasmon is given for light polarised across c, where the crystal conducts best. That polarisation's ε₁ first rises through zero at 0.86 eV, but with an ε₂ of 53 that is too damped to count as a plasmon. The lowest zero that is sharp, or has little loss, is the plasmon at 15.08 eV.", "For light polarised across c, the ε₂ of the transitions between bands is already over 1 at 0.3 eV, the lowest energy that is looked at, so no onset is given. A clear window, in which it stays under 1 just above the plasmon, is looked for only where the plasmon lies under 5 eV.", "At 633 nm, depending on the polarisation, it reflects 72% across c and 66% along c, a contrast of 7 points by the unrounded values.", "The absorption of a small sphere of it in water has no strong, clear peak between 0.5 and 5 eV, but rises to 72 μm² per μm³ by 5 eV. The sphere's plasmon needs ε₁ near −3.5 and a small ε₂.", "From 0.3 eV, the lowest energy that is looked at, to 0.86 eV, ε₁ is negative for one polarisation and positive for another, and that is the widest of several such stretches. But to count as hyperbolic it has to be larger in size than ε₂ in both, and no such range is 0.05 eV wide. Within that stretch it comes nearest at 0.30 eV, where ε is −282 + 174i across c and 100 + 172i along c.", "The remaining notes are on the crystal's structure and ground state.", "Another structure of this formula, a measured one (COD 1524836) in space group P6_3/mmc, lies 217 meV per atom below the crystal."]}, "run_times": {"this_property": ["r²SCAN single point with independent-particle optics (8 atoms, 2,500 k-points, 72 empty bands, spin-polarised): 31 min on 16 vCPUs (AMD EPYC)."]}}